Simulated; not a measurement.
{"formula": "Ba2InGaO5", "space_group": "Imma", "property": "surface energy and band edges", "of": {"face": "(1 3 0)", "termination": "half a plane of Ga, with O at 0.13 Å beneath it as cut"}, "method": {"name": "r²SCAN on a slab, with HSE06 for the band edges that are marked so", "program": "dft", "known_error": "In our tests on ten faces, ionisation energies were on average 0.4 eV off in HSE06 and 0.8 in r²SCAN, and up to 1.1 and 1.7 too low (MgO), and seven faces' affinities 0.3 and 0.4 eV off on average, and up to 0.9 and 1.2; the surface energy is untested."}, "notes": ["The band edges given are the crystal's own.", "The surface stress is rough: in our test on one face of a metal, it went from 0.8 to 1.9 N/m with the mesh and the thickness.", "The cut leaves half of one plane on each side, and a face that ends in a whole plane can have very different values.", "The slab is bare and stoichiometric. A learned potential (PET-OMat) chose its cut and starting positions, from which r²SCAN relaxed it, with its middle held. A reconstruction may have been missed.", "The remaining notes are on the crystal's structure and ground state.", "The gap of an oxide of Zn, Cd, In or tetravalent Sn in r²SCAN is often half the real one."], "caution": "Some of these results are doubtful; see the notes after them.", "structure": {"cell": {"a": 5.939, "b": 15.535, "c": 6.136}, "sites": [["Ba", "8h", 0, 0.1191, 0.5057], ["In", "4a", 0, 0, 0], ["Ga", "4e", 0, 0.25, 0.0651], ["O", "4c", 0.25, 0.25, 0.25], ["O", "8g", 0.25, 0.0113, 0.25], ["O", "8h", 0, 0.1459, 0.9296]], "relaxed_in": "r²SCAN", "starting_structure": "a calculated one from the Materials Project", "slab": {"atoms": 180, "thickness_A": 19.5, "surface_cell": {"a": 6.14, "b": 23.64, "gamma": 90.0}}}, "values": {"surface_energy_J_per_m2": 1.39, "ionisation_energy_eV": 4.51, "electron_affinity_eV": 2.4, "ionisation_energy_hse06_eV": 4.92, "electron_affinity_hse06_eV": 2.01, "work_function_eV": 4.58, "gap_at_face_eV": 0.0, "tensile_surface_stress_averaged_over_directions_N_per_m": 0.2, "outer_atoms_move_out_from_slab_middle_A": {"Ga": -0.1}}, "ground_state": {"method": "r²SCAN", "program": "dft", "energy_above_hull_meV_per_atom": 0, "magnetic_order": "none"}, "notes_on_the_results": {"notes": ["The face has states of its own at the Fermi level. Moments or a larger reconstruction could open a gap and lower the energy.", "HSE06 was run on a mesh that is coarse for a slab with no gap, so its band edges are less sure.", "The cut breaks 19.3 Ba–O (2.73 to 3.02 Å), 5.5 In–O (2.14 to 2.31 Å) and 2.8 Ga–O (1.82 to 1.87 Å) bonds per nm², for the two new faces together.", "Another cut of this face, which the learned potential puts about as low or lower, wasn't calculated to the end or failed a check.", "The remaining notes are on the crystal's structure and ground state.", "The crystal's relaxation began in space group Ima2 with 18 atoms in the primitive cell, and ended within 0.03 Å of the higher symmetry of space group Imma."]}, "run_times": {"this_property": ["The learned potential PET-OMat, first guess at the structure, which DFT may not use (18 atoms): 9 s on 4 vCPUs (Intel Xeon).", "The learned potential PET-OMat, screening and relaxations of candidate slabs, 4 runs (at most 128 atoms): from 2.1 min (1 face) to 7.7 min (13 faces) on 16 vCPUs (Intel Xeon), summing to 16 min.", "r²SCAN single point, 22 runs: from 16 s (36 atoms, 30 k-points) to 8.9 min (108 atoms, 27 k-points, cell with vacuum) on 16 vCPUs (AMD EPYC), summing to 42 min.", "r²SCAN single point, 3 runs (18 atoms): from 24 s (4×4×4 k-mesh) to 52 s (56 k-points) on 4 vCPUs, summing to 1.8 min.", "r²SCAN single point (180 atoms, 27 k-points, cell with vacuum): 11 min on 32 vCPUs (AMD EPYC).", "r²SCAN relaxation in a fixed cell, 7 runs (cell with vacuum): from 61 s (72 atoms, 4 k-points, 6 steps) to 18 min (180 atoms, 12 k-points, 8 steps) on 16 vCPUs (AMD EPYC), summing to 33 min.", "r²SCAN single point with band energies, 2 runs (108 atoms, 6 k-points, bands at 17 k-points, cell with vacuum): 4.0 min each on 16 vCPUs (AMD EPYC).", "r²SCAN single point with band energies (18 atoms, 32 k-points, bands at 1 k-point): 15 s on 4 vCPUs (AMD EPYC).", "HSE06 single point (18 atoms, 32 k-points): 16 s on 16 vCPUs (Intel Xeon 6975P-C).", "HSE06 single point (72 atoms, 4 k-points, cell with vacuum): 41 min on 32 vCPUs (AMD EPYC).", "HSE06 single point (72 atoms, 2 k-points, cell with vacuum): 23 min on 16 vCPUs (AMD EPYC).", "HSE06 single point (108 atoms, 4 k-points, cell with vacuum): 11 min on 16 vCPUs (AMD EPYC).", "Together these used 64 vCPU-hours.", "These runs were for 7 cuts of its faces together."]}}